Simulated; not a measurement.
{"formula": "TiVC", "space_group": "Pnma", "property": "Bader charges", "method": {"name": "r²SCAN, with Bader's analysis of the density", "program": "our DFT code", "known_error": "In our tests on over 100 crystals, our DFT code's and VASP's mean charges of an element differed by 0.01 e in the median, and by about 0.3 e at most, in perchlorates, where our DFT code's match a calculation with all the electrons."}, "notes": ["A Bader charge is not an oxidation state: in a salt it's usually smaller, and in an alloy it also counts how the atoms share the space.", "Our own script averages the atoms' charges, and gives any maximum of the density on a bond between two like atoms of a non-metal or metalloid to those atoms.", "Electrons between the atoms, as in an electride, count as an atom's unless the density has a maximum there."], "structure": {"cell": {"a": 5.08, "b": 3.019, "c": 9.323}, "sites": [["Ti", "4c", 0.0835, 0.25, 0.1287], ["V", "4c", 0.4193, 0.25, 0.8841], ["C", "4c", 0.2437, 0.25, 0.4972]], "relaxed_in": "r²SCAN", "starting_structure": "a calculated one from the Alexandria database"}, "values": {"mean_charges_e": {"Ti": 1.3, "V": 0.65, "C": -1.95}, "mean_basin_volumes_Å3": {"Ti": 10.8, "V": 13.1, "C": 11.9}}, "ground_state": {"method": "r²SCAN", "program": "our DFT code", "energy_above_hull_meV_per_atom": 66, "magnetic_order": "none"}, "run_times": {"this_property": ["Our DFT code, r²SCAN single point with Bader charges (12 atoms, 616 k-points): 32 s on 4 vCPUs (AMD EPYC)."]}}